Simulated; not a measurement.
{"formula": "Cd2Ru2O7", "space_group": "Fd-3m", "property": "lattice thermal conductivity", "of": {"temperature_K": 300}, "method": {"name": "the phonons' Boltzmann equation with three-phonon, four-phonon and isotope scattering but none by spins, and wave-like tunnelling between branches, on forces from r²SCAN", "program": "The DFT code, phono3py 4.13 and FourPhonon 1.3, with our own scripts for the force constants", "known_error": "Our test against measurement left out runs that failed such a check."}, "notes": ["The crystal is taken as perfectly ordered, and any mixing of its elements on one kind of site, as in a solid solution, would usually lower the conductivity, and greatly if their masses differ widely.", "Wavevectors q are in the reciprocal axes of the conventional cell.", "The remaining notes are on the crystal's structure and ground state.", "r²SCAN can choose the wrong magnetic order, or give one to a crystal that really has none."], "caution": "Some of these results are doubtful; see the notes after them.", "values": {"conductivity_W_per_m_K": null}, "structure": {"origin_choice": 2, "cell": {"a": 10.135}, "sites": [["Cd", "16c", 0, 0, 0], ["Ru", "16d", 0.5, 0.5, 0.5], ["O", "8a", 0.125, 0.125, 0.125], ["O", "48f", 0.4301, 0.125, 0.125]], "relaxed_in": "r²SCAN", "starting_structure": "a calculated one from the Materials Project"}, "ground_state": {"method": "r²SCAN", "program": "dft", "energy_above_hull_meV_per_atom": 0, "magnetic_order": "antiferromagnetic"}, "notes_on_the_results": {"notes": ["The conductivity isn't settled, since the fitted force constants miss the cubic forces by 26.1%, where the limit is 25%. That is a failure of the fit, which in a magnet or a metal can come of the electrons changing their state as the atoms move.", "The solution itself came to 3.50 W/(m K), as a mean over directions. That and the figures below may be far off, and count as no values. The force constants were fitted to the forces in 18 randomly displaced supercells, with Born charges found by perturbation theory with PBEsol+U, on the crystal as relaxed in that, with a U of 3.5 eV on Ru.", "The forces are those of the antiferromagnetic state that was calculated, at 0 K. Its spins then have less symmetry than the crystal, so the fit averages the force constants over their domains, and misses the harmonic forces by 8.3%. Heat that the spins carry is left out, and so is their scattering of phonons. That scattering would lower the lattice's part, above all where the spins are disordered. In our test at 300 K, MnF₂, MnO and MnTe, and NiO and Fe₂O₃ with a U, came out at 0.7 to 1.4 times their measured conductivities, but Cr₂O₃ at 3.4 times.", "The heat capacity is 2.78 MJ/(m³ K). In displacements as large as classical thermal motion's, the cubic forces are 16% of the harmonic ones. The strongest bonds set that figure, which says little of a loosely held atom. Over all the modes, most of which carry little heat, the phonons' widths are on average 3.4% of their frequencies. Four-phonon collisions make 16% of the scattering of those that carry the heat.", "Half of the heat is carried by phonons below 52 cm⁻¹, and nine tenths below 276, in a spectrum that reaches 781 and whose widest gap runs from 479 to 521. Half is carried by free paths of over 28 nm, in modes that hold 0.41% of the heat capacity. Half is carried by phonons that are faster than 2.7 km/s, and half by those that live longer than 11 ps. These medians follow whichever modes still carry the heat, so more scattering can raise them.", "By frequency, in steps of 50 cm⁻¹ from zero, the shares of the heat are 42, 27, 13, 5, 2, 3 and 4%, with 4% above 350. By branch, counted from the lowest at each wavevector, the first 6 carry 27, 23, 17, 0, 0 and 1%, and the other 60 together 32%.", "These are the 8 modes with the largest shares of the heat on this mesh of 343 wavevectors, each with its number of equivalent wavevectors, its frequency, speed and lifetime, and their joint share: branch 3 at q = (1/7, 1/7, 1/7), ×8, 52 cm⁻¹, 5.6 km/s, 14 ps, 10.0%; branch 1 at q = (1/7, 1/7, 1/7), ×8, 27 cm⁻¹, 3.1 km/s, 45 ps, 10.0%; branch 2 at q = (1/7, 1/7, 1/7), ×8, 27 cm⁻¹, 3.1 km/s, 45 ps, 10.0%; branch 3 at q = (2/7, 0, 0), ×6, 57 cm⁻¹, 5.2 km/s, 13 ps, 5.6%; branch 1 at q = (2/7, 2/7, 0), ×12, 40 cm⁻¹, 2.6 km/s, 27 ps, 5.0%; branch 1 at q = (3/7, 1/7, 1/7), ×24, 50 cm⁻¹, 2.5 km/s, 11 ps, 3.4%; branch 2 at q = (2/7, 0, 0), ×6, 34 cm⁻¹, 3.1 km/s, 19 ps, 3.0%; branch 1 at q = (2/7, 0, 0), ×6, 34 cm⁻¹, 3.1 km/s, 19 ps, 3.0%. The modes nearest Γ also stand for the longer waves that the mesh misses, so their shares, and those of the lowest frequencies, depend on the mesh. The four-phonon rates are sampled at random, so the lifetime and share of a mode that is scattered mostly that way can be far off.", "It would be 18% higher without four-phonon scattering, the same with one isotope of each element, and the same by relaxation times. Tunnelling between modes gives 19% of it, or 0.66 W/(m K), which is left out of the shares of the heat above. Our own correction for the longest sound waves, which phono3py's mesh samples poorly, gives 15% of the conductivity. In grains of 100 nm, whose walls scatter every phonon, it is 2.63 W/(m K), or 75% as much. That includes 0.65 W/(m K) of tunnelling, which was calculated again with the walls' scattering added to the modes' widths. Of the heat in those grains, tunnelling aside, half is carried below 68 cm⁻¹ and nine tenths below 306, and the lowest three branches carry 53%. Tunnelling isn't calculated again for the mean values without four-phonon scattering and with one isotope of each element, but is held at 0.66 W/(m K).", "By the fitted force constants, the lowest optical mode at Γ is 77 cm⁻¹, with 99% of its kinetic energy on Cd; and the lowest mode of the waves that double the cell, at L, is 68 cm⁻¹, moving the atoms mostly across the wavevector, with 89% of its kinetic energy on Cd. A mode can be low because its atoms are heavy, so these shares needn't show which atom is held most loosely.", "A separate calculation of its harmonic spectrum, by frozen waves, found no imaginary mode at its own wavevectors.", "The remaining notes are on the crystal's structure and ground state.", "In its magnetic order, a distortion shifts atoms by up to 0.06 Å, which is averaged out in the structure that is given.", "Without a U, the gap in r²SCAN of a compound with moments on an open d shell can be several times too narrow.", "The ground state leaves out spin–orbit coupling, which is strong on Ru, and can change or remove the moments, and with them the order and any gap."]}, "run_times": {"this_property": ["Drawing of randomly displaced supercells: 2 s on 4 vCPUs (AMD EPYC).", "r²SCAN single point, 22 runs (spin-polarised): from 2.4 min (132 atoms, 16 k-points) to 12 min (220 atoms, 20 k-points) on 16 vCPUs (AMD EPYC), summing to 2.3 h.", "PBEsol+U single point, 6 runs (44 atoms, 36 k-points, spin-polarised): 39 to 84 s each on 4 vCPUs (AMD EPYC), summing to 6.1 min.", "PBEsol+U single point, 2 runs (44 atoms, spin-polarised): 38 s (72 k-points) and 53 s (128 k-points) on 16 vCPUs (AMD EPYC).", "PBEsol+U search for the lowest filling of the orbitals (44 atoms, 4 k-points, spin-polarised, light settings): 14 s on 4 vCPUs (AMD EPYC).", "PBEsol+U relaxation (44 atoms, 36 k-points, spin-polarised, 7 steps): 37 s on 16 vCPUs (AMD EPYC).", "PBEsol+U single point with band energies, 2 runs (44 atoms, 72 k-points, spin-polarised): 25 s (bands at 3 k-points) and 88 s (bands at 45 k-points) on 16 vCPUs (AMD EPYC).", "PBEsol+U DFPT permittivity and Born charges with their ground state (44 atoms, 72 k-points, further k-points of its own for the field's response, spin-polarised): 4.2 min on 16 vCPUs (AMD EPYC).", "phono3py and FourPhonon, phonon Boltzmann transport with three-phonon scattering and randomly sampled four-phonon processes, after a fit of force constants to given forces (22 atoms, 343 three-phonon q-points): 3.0 min on 16 vCPUs (AMD EPYC).", "Together these used 40 vCPU-hours."]}}